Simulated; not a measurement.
{"material": "amorphous Al₅₁Ge₂₈Zr₂₁ oxide", "family": "optical oxide films and glasses", "design": {"base": "Al", "second": "Zr", "second_percent": 21, "third": "Ge", "third_percent": 28, "fourth": null, "fourth_percent": 0}, "nominal_atomic_percent": {"Al": 18.58, "Ge": 10.2, "O": 63.57, "Zr": 7.65}, "method": "One cell of this glass, which learned potentials quenched from the melt and DFT then relaxed. One cell's values scatter about the glass's. Springs kept the hot anions from pairing. So fast a quench leaves more disorder than a real glass has, and the composition may really crystallise or unmix. VASP then calculated the cells in r²SCAN+rVV10 at one k-point, without spin. A cell counts as relaxed if no force is over 0.15 eV/Å. A learned potential proposes how the ions follow a strain or a field, and directions in which it slides are pinned. That can leave one cell's modulus a fifth too high. The moduli are Voigt's averages, an upper bound. Neighbours are counted within 1.32 times the cation's usual distance to its three nearest anions, and their means are over the cations. The mean bond length averages each kind of bond's median. The formation energy is from the elements' crystals and molecules, whose runs had their own cutoff and k-meshes, with no correction. The electrons' responses are plain r²SCAN's. The spectrum is of independent electrons on a finer mesh, with the empty bands raised by HSE06's shift. Tauc's line is fitted where α is 30,000 to 200,000 per cm, and no gap is given where it ends well below the cells' lowest transitions. The index is at 633 nm, from ε∞ in a finite field, with that spectrum's dispersion.", "check_against_measurements": {"summary": "Against measurements on dense films and bulk glasses of oxides and oxynitrides, this method's mean error, and its root-mean-square error in a change, were: density 1% low and 5% (45 cases); Young's modulus 18% low and 21% (29 cases); index 1% high and 3% (34 cases); dielectric constant κ 3% low and 37% (76 cases); Tauc gap 13% low and 23% (31 cases, and 1 with no value). Over amorphous materials of all sorts, they were 1% high and 2% for 50 bond lengths, and 1% high and 13% for 53 coordination numbers. No formation energy or thermal conductivity was compared.", "properties": {"density": {"bar": "met", "least_change_taken_as_resolved": "12%"}, "Young's modulus": {"bar": "missed, with an error in a change of 21% (23% among films), against a bar of 11% and 64% for predicting no change", "least_change_taken_as_resolved": "26%"}, "refractive index": {"bar": "missed, with an error in a change of 4.1% among films, against a bar of 3.5% and 19% for predicting no change", "least_change_taken_as_resolved": "7%"}, "dielectric constant κ": {"bar": "missed, with an error in a change of 37% (45% among films), against a bar of 15% and 90% for predicting no change", "least_change_taken_as_resolved": "57%"}, "Tauc gap": {"bar": "missed, with an error in a change of 23%, against a bar of 9% and 39% for predicting no change", "least_change_taken_as_resolved": "26%"}, "mean bond length": {"bar": "missed, with an error in a change of 2.7% among films, against a bar of 2% and 22% for predicting no change", "least_change_taken_as_resolved": "4%"}, "mean coordination number": {"bar": "missed, with an error in a change of 13% (15% among films), against a bar of 10% and 69% for predicting no change", "least_change_taken_as_resolved": "17%"}}}, "atoms_in_the_cell": {"Al": 18, "Ge": 10, "O": 63, "Zr": 8}, "density_g_per_cm3": 3.969, "youngs_modulus_gpa": 121.785, "mean_coordination": 4.944, "mean_bond_length_angstrom": 1.899, "formation_energy_ev_per_atom": -2.853, "static_dielectric_constant": 10.134, "refractive_index": 1.799, "tauc_gap_ev": 5.146, "bulk_modulus_gpa": 96.961, "shear_modulus_gpa": 47.179, "electronic_dielectric_constant": 3.164, "hse06_gap_between_levels_at_gamma_ev": 4.761, "failures": [], "structure_from_the_learned_potential": {"cubic_cell_side_angstrom": 10.735, "positions_angstrom": {"Al": [[1.649, 1.853, 4.44], [7.105, 3.166, 9.194], [8.661, 5.215, 10.132], [7.63, 4.879, 6.474], [2.985, 4.267, 4.231], [3.277, 8.366, 5.643], [6.236, 3.78, 3.729], [7.497, 10.333, 5.493], [2.467, 9.331, 3.136], [6.266, 7.393, 6.501], [1.075, 6.648, 7.525], [10.501, 4.522, 4.618], [1.363, 6.937, 3.512], [10.099, 9.998, 0.444], [7.048, 2.777, 1.211], [5.693, 5.877, 9.072], [2.607, 5.612, 9.648], [4.232, 2.474, 2.241]], "Ge": [[4.416, 9.277, 8.281], [5.734, 1.275, 7.363], [8.001, 10.544, 2.317], [4.743, 10.231, 1.271], [1.807, 10.681, 9.283], [4.028, 5.865, 6.76], [10.105, 4.143, 7.778], [10.563, 0.007, 3.736], [8.543, 5.528, 2.527], [5.558, 8.646, 3.711]], "O": [[9.776, 4.424, 3.013], [10.607, 1.553, 4.461], [8.049, 3.623, 10.665], [6.662, 8.745, 5.109], [10.427, 8.436, 10.334], [4.153, 3.783, 1.013], [7.148, 4.415, 2.298], [6.939, 3.928, 5.231], [2.332, 1.603, 6.027], [7.867, 6.704, 6.327], [9.325, 0.123, 9.815], [8.624, 9.618, 6.626], [4.055, 1.099, 1.067], [6.128, 2.018, 10.459], [1.028, 4.914, 7.304], [7.275, 1.591, 8.283], [3.113, 9.341, 9.534], [2.552, 7.013, 6.647], [3.446, 4.405, 6.015], [6.204, 0.692, 5.846], [2.784, 6.325, 0.529], [8.602, 6.251, 0.893], [1.503, 6.907, 9.216], [5.521, 7.297, 2.641], [9.472, 4.562, 6.076], [0.12, 6.309, 4.565], [6.035, 10.057, 2.615], [8.117, 4.077, 8.024], [10.144, 5.073, 9.286], [3.022, 2.56, 3.462], [1.637, 0.103, 3.472], [4.705, 7.16, 5.593], [5.45, 6.549, 0.108], [2.66, 3.908, 9.368], [5.633, 4.14, 9.395], [3.944, 6.037, 8.574], [5.432, 10.702, 8.578], [5.811, 9.582, 0.067], [3.58, 9.604, 6.833], [4.675, 4.544, 3.498], [8.266, 9.221, 1.167], [10.392, 7.594, 7.149], [5.945, 2.353, 2.661], [2.602, 1.433, 9.058], [5.598, 8.004, 8.088], [1.182, 10.348, 0.179], [7.748, 1.098, 1.176], [2.593, 5.736, 3.191], [0.154, 2.584, 7.783], [1.989, 8.248, 4.468], [8.206, 0.134, 3.989], [10.17, 9.167, 4.345], [7.46, 6.303, 9.383], [0.695, 10.091, 8.122], [5.881, 5.636, 7.17], [4.047, 9.357, 4.185], [9.925, 0.012, 2.067], [3.402, 9.174, 1.598], [4.549, 2.446, 7.763], [7.777, 8.961, 9.299], [1.212, 8.065, 2.131], [1.297, 3.709, 4.716], [8.343, 6.853, 3.614]], "Zr": [[2.106, 2.957, 7.34], [9.381, 7.606, 5.242], [7.304, 0.188, 9.922], [4.17, 2.679, 9.916], [9.662, 9.175, 8.316], [7.149, 7.741, 0.088], [1.678, 8.146, 0.153], [4.319, 5.78, 1.798]]}}, "structure_relaxed_by_dft": {"cubic_cell_side_angstrom": 10.726, "positions_angstrom": {"Al": [[1.65, 1.845, 4.43], [7.096, 3.165, 9.186], [8.658, 5.208, 10.121], [7.623, 4.881, 6.476], [2.984, 4.269, 4.224], [3.277, 8.369, 5.631], [6.228, 3.775, 3.726], [7.494, 10.329, 5.497], [2.447, 9.324, 3.129], [6.272, 7.397, 6.497], [1.081, 6.651, 7.504], [10.494, 4.51, 4.62], [1.358, 6.934, 3.51], [10.089, 9.987, 0.453], [7.039, 2.773, 1.209], [5.69, 5.877, 9.058], [2.6, 5.608, 9.636], [4.222, 2.462, 2.233]], "Ge": [[4.409, 9.265, 8.284], [5.713, 1.282, 7.343], [7.988, 10.523, 2.317], [4.738, 10.215, 1.269], [1.799, 10.673, 9.284], [4.033, 5.866, 6.748], [10.104, 4.142, 7.772], [10.529, 0.022, 3.747], [8.535, 5.517, 2.525], [5.555, 8.632, 3.713]], "O": [[9.762, 4.402, 3.019], [10.589, 1.575, 4.471], [8.043, 3.617, 10.657], [6.668, 8.738, 5.109], [10.419, 8.427, 10.33], [4.157, 3.78, 1.014], [7.131, 4.408, 2.29], [6.946, 3.93, 5.222], [2.35, 1.589, 6.011], [7.869, 6.703, 6.34], [9.308, 0.119, 9.814], [8.603, 9.609, 6.635], [4.05, 1.095, 1.059], [6.124, 2.025, 10.444], [1.039, 4.92, 7.29], [7.261, 1.596, 8.263], [3.112, 9.33, 9.54], [2.56, 7.011, 6.629], [3.445, 4.403, 6.001], [6.187, 0.691, 5.827], [2.776, 6.31, 0.53], [8.602, 6.239, 0.896], [1.51, 6.912, 9.194], [5.541, 7.297, 2.617], [9.464, 4.565, 6.072], [0.119, 6.295, 4.557], [6.032, 10.05, 2.616], [8.114, 4.081, 8.027], [10.151, 5.066, 9.287], [3.018, 2.564, 3.457], [1.625, 0.112, 3.471], [4.716, 7.169, 5.575], [5.438, 6.535, 0.102], [2.657, 3.905, 9.359], [5.628, 4.141, 9.38], [3.939, 6.027, 8.562], [5.422, 10.7, 8.567], [5.802, 9.57, 0.054], [3.584, 9.598, 6.827], [4.675, 4.556, 3.504], [8.268, 9.18, 1.186], [10.381, 7.583, 7.138], [5.931, 2.35, 2.661], [2.614, 1.425, 9.047], [5.601, 7.993, 8.087], [1.177, 10.338, 0.192], [7.717, 1.084, 1.171], [2.588, 5.732, 3.188], [0.167, 2.579, 7.768], [1.983, 8.24, 4.466], [8.21, 0.134, 3.994], [10.166, 9.157, 4.352], [7.454, 6.299, 9.38], [0.698, 10.074, 8.112], [5.879, 5.632, 7.156], [4.04, 9.351, 4.174], [9.905, 0.014, 2.07], [3.398, 9.153, 1.6], [4.536, 2.462, 7.752], [7.77, 8.948, 9.3], [1.208, 8.063, 2.133], [1.303, 3.707, 4.727], [8.318, 6.832, 3.628]], "Zr": [[2.119, 2.958, 7.312], [9.372, 7.593, 5.236], [7.291, 0.197, 9.905], [4.161, 2.683, 9.907], [9.647, 9.155, 8.315], [7.136, 7.735, 0.1], [1.672, 8.134, 0.15], [4.318, 5.776, 1.789]]}}, "run_times": ["melt and quench on the learned potential PET-MAD-S 1.6 (with VASP's single points, to correct its pressure), 6 runs (96 to 99 atoms): 5,191 to 9,229 s each on 4 vCPUs (AMD EPYC).", "r²SCAN+rVV10 relaxation in VASP, 6 runs (96 to 99 atoms): 444 to 2,348 s each on 16 vCPUs (AMD EPYC).", "r²SCAN response to a field in VASP, 4 runs (96 to 99 atoms): 1,039 to 2,196 s each on 16 vCPUs (AMD EPYC, Intel Xeon).", "r²SCAN+rVV10 force constants in VASP, 4 runs (96 to 99 atoms): 866 to 1,300 s each on 16 vCPUs (AMD EPYC).", "r²SCAN+rVV10 elastic constants in VASP, 6 runs (96 to 99 atoms): 1,178 to 1,959 s each on 16 vCPUs (AMD EPYC, Intel Xeon).", "HSE06 levels in VASP, 4 runs (96 to 99 atoms): 134 to 249 s each on 16 vCPUs (AMD EPYC, Intel Xeon).", "r²SCAN optical spectrum in VASP, 4 runs (96 to 99 atoms): 664 to 1,166 s each on 16 vCPUs (AMD EPYC, Intel Xeon)."]}